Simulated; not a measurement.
{"formula": "Zr3NiIrAuAl3", "space_group": "P-6", "property": "Mössbauer parameters", "of": {"nucleus": "197Au"}, "method": {"name": "r²SCAN", "program": "dft", "known_error": "Those of linear gold(I) were 11 to 38% too small, and those of square-planar gold(III) up to 1.9 mm/s off, most of all where the measured one is near zero."}, "notes": ["Spin–orbit coupling is left out, which can move the gradients at and beside Ir and Au. In our tests it moved some heavy elements' by next to nothing, and Bi's in Bi₂Se₃ by over half.", "The line was fitted to shifts from −1.47 to +2.45 mm/s, so one outside that range may be further off."], "values": {"sites": {"Au": {"isomer_shift_mm_per_s": null, "quadrupole_splitting_mm_per_s": 2.06, "Vzz_1e21_V_per_m2": 19.4, "asymmetry": 0, "Vzz_axis": "along c"}}}, "structure": {"cell": {"a": 7.108, "c": 3.555}, "sites": [["Zr", "3j", 0.0158, 0.405, 0], ["Ni", "1a", 0, 0, 0], ["Ir", "1d", "1/3", "2/3", 0.5], ["Au", "1f", "2/3", "1/3", 0.5], ["Al", "3k", 0.2436, 0.241, 0.5]], "relaxed_in": "r²SCAN", "starting_structure": "a calculated one from the Open Quantum Materials Database"}, "ground_state": {"method": "r²SCAN", "program": "dft", "energy_above_hull_meV_per_atom": 3, "magnetic_order": "none"}, "notes_on_the_results": {"notes": ["The parameters are for atoms at rest. Velocities are for the γ ray of 77.3 keV. The splitting has the sign of eQVzz, for the ground level's tabulated quadrupole moment Q of +547 mb (Stone, IAEA, INDC(NDS)-0833, 2021).", "At Au the isomer shift comes out as +5.82 mm/s.", "By Löwdin's projections in the DFT code, Au's d orbitals hold 9.48 electrons, and dxy + dx²−y² − (dxz + dyz)/2 − dz² is −0.03, with z along the axis of Vzz. These counts move charge from anions to cations, so they compare only between sites with like neighbours, and to about 0.03 electron. A positive imbalance makes Vzz more positive, but uneven p orbitals, which aren't counted, often outweigh it.", "The isomer shift is against a source in Pt, from the density at the nucleus by a straight line that is fitted to the measured shifts of 12 sites. It misses those by nearly a fifth of their range, so the shift isn't given as a value."]}, "run_times": {"this_property": ["r²SCAN single point with electric field gradients (9 atoms, 3,312 k-points): 3.3 min on 4 vCPUs (Intel Xeon).", "r²SCAN single point with electric field gradients on a coarser k-mesh as a check (9 atoms, 1,458 k-points): 80 s on 4 vCPUs (Intel Xeon).", "r²SCAN single point (9 atoms, 686 k-points): 28 s on 4 vCPUs (AMD EPYC).", "Together these used 20 vCPU-minutes."]}}